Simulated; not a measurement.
{"fragment": "cyclo[C(CHCH)CCHCHCHCH]", "formula": "C8H6", "face": "Mo(321)", "about": "Part of a network of reactions for the thermal atomic layer deposition of Mo on itself. The slab was cut from the crystal at rev-vdW-DF2's lattice (a = 3.149 Å), and is 8.2 Å thick, with its lowest 45% of atoms held. It has narrow (110) terraces, between close-packed steps. In rev-vdW-DF2's tests of this slab with Cl, CO and an adatom, a finer k-mesh than the energies' moved an energy of adsorption by up to 0.02 eV (0.9%), a wider cell (where the site was the same) by 0.010 eV (0.5%), and more held layers by 0.007 eV (0.4%), where the percentages are of those energies' mean size.", "method": "Plane-wave PAW DFT. rev-vdW-DF2 made the structures and vibrations, from starts that learned potentials proposed, and r²SCAN+rVV10, optB88-vdW and RPBE are single points on those structures. optB88-vdW is close kin to rev-vdW-DF2, so their agreement shows little, and RPBE has no dispersion, so it binds large fragments too weakly. A star marks what is adsorbed. Each fragment is alone in its cell on a clean face, where a film that grows is crowded and rough. Energies are electronic, with no zero-point energy unless they say so. The slab is Mo66, with its lowest 30 atoms held, in a cell of 1.11 nm² by 25 Å, with a dipole correction. Its k-mesh is 2×2 shifted for structures and 3×3 for energies, which are extrapolated from a Gaussian smearing of 0.2 eV. Each energy had a search for lower electronic states. rev-vdW-DF2's also tested for a magnet, and the other methods have spin only where it found one. Free molecules and solids were relaxed in rev-vdW-DF2 too, in cells and meshes of their own, and each method has one cutoff for them and the slab. Atoms count as bonded within 1.22 times the sum of their covalent radii plus 0.1 Å, and hollows of different stacking aren't told apart. Wavenumbers are with the slab held still, so by the reduced mass the stretch of a bond to one of its atoms is too low, by up to about half where that atom is much the lighter.", "search": "The learned potential PET-MAD relaxed 112 starts, which were made by docking it at random sites. It then tried 96 changes to the lowest. Another learned potential relaxed 144 more starts. DFT relaxed 5 of the proposed structures.", "known_errors": ["Against 9 binding energies of H, O and small molecules on Ru, Rh and Ir, derived from measurements, the mean absolute error was 0.33 eV (29% of the mean size) in rev-vdW-DF2, 0.49 (43%) in r²SCAN+rVV10, 0.33 (29%) in optB88-vdW and 0.29 (25%) in RPBE. In rev-vdW-DF2, all of them were too strong. RPBE's error is mostly that of NH₃ and two alkanes, which it binds too weakly or not at all. In rev-vdW-DF2, 7 differences between them of over 0.2 eV (0.61 on average) were 25% off, and 100% had the right sign. So rev-vdW-DF2 missed our pass mark (0.2 eV and 25%, with differences under 50% off and 85% right in sign). Trends between faces are barely tested. No measured case had a halogen, a precursor or a large ligand, or was on Mo or a compound.", "A random 75 early fragments were searched again, about three times as hard and from another seed. In rev-vdW-DF2 that found a state over 0.1 eV lower (3% of a mean formation energy) in 6 of them, by at most 0.8 eV. The larger ones among them had had about 50 to 65 starts on PET-MAD, where later ones have 112."], "first_starts_that_became_something_else_on_PET-MAD": {"cyclo[C(CHCH)CCHCHCHC]* + H*": 6, "[CH]1[CH][CH][C]2[CH][CH][C]2[CH]1*": 2, "cyclo[C(CHCH)CCHCHCCH]* + H*": 2, "cyclo[C(CHCH)CCCHCHCH]* + H*": 1, "others": 3}, "formation_energy_eV": {"reaction": "8 CH4(g) → cyclo[C(CHCH)CCHCHCHCH]* + 13 H2(g)", "rev-vdW-DF2": 6.08, "r²SCAN+rVV10": 6.96, "optB88-vdW": 6.39, "RPBE": 9.25, "range": "3.17 eV, 44% of their mean size (0.88 eV without RPBE)", "signs": "agree"}, "in_rev-vdW-DF2": {"bonded": "C to 3 Mo (×2); H to 1 Mo (×2); C to 1 Mo (×4); C to 2 Mo (×2)", "bonds_to_the_slab_Å": {"C1–Mo(s)": [2.19, 2.2, 2.28], "H2–Mo(s)": [2.0], "C3–Mo(s)": [2.48], "C5–Mo(s)": [2.33], "C6–Mo(s)": [2.21, 2.31, 2.57], "C7–Mo(s)": [2.18, 2.51], "H8–Mo(s)": [2.02], "C9–Mo(s)": [2.4], "C11–Mo(s)": [2.25], "C13–Mo(s)": [2.4, 2.63]}, "own_bonds_Å": {"C1–H2": 1.16, "C1–C3": 1.47, "C3–C5": 1.45, "C5–C6": 1.46, "C6–C7": 1.5, "C7–H8": 1.16, "C7–C9": 1.47, "C9–C11": 1.42, "C5–C13": 1.45, "C11–C13": 1.45}, "bader_charge_e": -2.25, "bader_charges_e": {"C1": -0.67, "C3": -0.2, "C5": -0.11, "C6": -0.48, "C7": -0.35, "C9": -0.17, "C11": -0.17, "C13": -0.21}, "work_function_eV": {"clean": 4.45, "with_it": 3.95}, "d_band_centre_of_the_bonded_atoms_when_clean_eV": -0.2, "largest_move_of_a_slab_atom_Å": 0.19, "wavenumbers_cm-1": "106 206 223 241 268 288 314 350 405 431 467 498 545 558 586 608 685 719 763 768 790 849 907 957 980 1065 1076 1124 1138 1228 1262 1266 1316 1343 1384 1400 2305 2388 2963 2986 3022 3080", "poses_and_their_eV_above_it_on_the_structures_mesh": [["C to 3 Mo (×2); H to 1 Mo (×2); C to 1 Mo (×4); C to 2 Mo (×2)", 0.0], ["C to 3 Mo (×3); H to 1 Mo; C to 1 Mo (×3); C to 2 Mo (×2)", 0.13], ["C to 3 Mo (×2); C to 2 Mo (×2); C to 1 Mo (×4); H to 1 Mo", 0.32], ["C to 3 Mo; C to 2 Mo (×6); H to 1 Mo; C to 1 Mo", 0.36]], "structure_Å": "C1 0.00 0.00 0.49; H2 -0.39 0.93 1.05; C3 -0.45 -1.18 1.25; H4 -1.13 -1.03 2.10; C5 0.55 -2.22 1.36; C6 1.78 -2.01 0.59; C7 2.85 -3.04 0.77; H8 3.86 -2.64 1.18; C9 2.58 -4.30 1.47; H10 3.46 -4.88 1.79; C11 1.35 -4.48 2.15; H12 1.24 -5.27 2.90; C13 0.29 -3.50 1.99; H14 -0.57 -3.59 2.67; Mo(s) -1.02 -0.61 -1.45; Mo(s) 1.92 -0.13 -0.56; Mo(s) -0.04 1.87 -0.68; Mo(s) -1.05 -3.24 0.02; Mo(s) 0.98 -2.54 -1.50; Mo(s) 4.01 -1.91 -0.69; Mo(s) 3.00 -4.33 -1.38; Mo(s) 0.85 -5.25 0.10"}, "run_times": ["a search for a fragment's poses with the learned potential PET-MAD (80 atoms): 1,011 s on 16 vCPUs (Intel Xeon).", "relaxations with a learned potential, and not DFT (80 atoms): 25 s on one shared H100.", "rev-vdW-DF2 relaxation of a slab, 6 runs (66 to 80 atoms): 29 to 331 s each on 16 vCPUs (AMD EPYC, Intel Xeon).", "rev-vdW-DF2 single point on a slab, with a search for lower electronic states, 3 runs (66 to 80 atoms): 16 to 359 s each on 16 vCPUs (AMD EPYC).", "r²SCAN+rVV10 single point on a slab, with a search for lower electronic states, 2 runs (66 to 80 atoms): 117 to 139 s each on 16 vCPUs (AMD EPYC).", "optB88-vdW single point on a slab, with a search for lower electronic states, 2 runs (66 to 80 atoms): 36 to 123 s each on 16 vCPUs (AMD EPYC, Intel Xeon).", "RPBE single point on a slab, with a search for lower electronic states, 2 runs (66 to 80 atoms): 34 to 77 s each on 16 vCPUs (AMD EPYC, Intel Xeon).", "rev-vdW-DF2 force constants of an adsorbate by finite differences in the DFT code, 3 runs (80 atoms): 412 to 433 s each on 16 vCPUs (AMD EPYC)."]}